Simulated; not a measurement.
{"material": "amorphous Al₈₉La₁₁ oxide", "nominal_atomic_percent": {"Al": 35.6, "La": 4.4, "O": 60.0}, "how_its_cells_were_made": "The learned potential PET-MAD-S 1.6 cooled 6 melts of about 100 atoms (starting temperature 3100 to 3500 K) at 69 to 77 K/ps, with its pressure corrected to DFT's, to 45% of their starting temperature, and then to 300 K in a few ps. VASP, in r²SCAN+rVV10 without spin, then relaxed each glass's atoms and volume at 0 K. Springs kept the hot anions from pairing. So fast a quench leaves more disorder than a real glass has, and the composition may really crystallise or unmix.", "cells": 6, "density": {"method": "The volume that VASP's r²SCAN+rVV10 gave after the learned potential's quench.", "known_error": "It was 4% from the measured density (root mean square) in 45 oxide glasses and dense films.", "g_per_cm3": 3.68}, "thermal_conductivity": {"method": "Calculated by the harmonic theory of Allen and Feldman, in r²SCAN+rVV10 without spin, by our plane-wave PAW DFT code. That relaxed each cell's atoms again at its volume, to 0.003 eV/Å, and found its force constants by perturbation theory, at 500 eV and Γ. They were interpolated to 4×4×4 wavevectors, with the long-ranged forces of the Born charges. A mode's diffusivity sums its couplings to the others by the heat flux, and we gave that sum's delta function a Gaussian's standard deviation of 1.4 to 1.5 meV, which is four spacings of the lower half of the modes. The modes have Bose–Einstein statistics, and the structure is frozen at every temperature. Anharmonicity, the long free paths of sound waves, any electrons' heat and a film's interfaces are left out.", "known_error": "It usually reads low, and it failed its check on films. For about 55 bulk oxide glasses at room temperature, it gave a median 0.8 of the measured value, and 0.65 to 1.1 for eight in ten. About a quarter of those were measured as diffusivities, which we multiplied by our own heat capacities. For 19 oxide and nitride films the median was 0.8 too, but that range was 0.5 to 1.6, and it predicted the changes between one laboratory's films no better than assuming none. In–Zn and In–Ga–Zn oxides read 0.45 to 0.75, and no oxide of Hf or Zr could be checked. Other temperatures are nearly unchecked, and the cold values can be much lower still, as Si₃N₄'s was at 100 K.", "numerical_tests": "In tests on three to fourteen oxide cells each, other k-points, a higher cutoff or HSE06 moved the value at 300 K by under 2%. Twice the atoms moved Al₂O₃'s by 2%, and SiO₂'s by −1 ± 8%. VASP's force constants, with our own sum, agreed within 3% in two cells.", "at_300_k_w_per_m_k": 1.26, "its_standard_error_over_the_cells": 0.03, "by_cell_at_300_k_w_per_m_k": {"1": 1.32, "2": 1.12, "3": 1.28, "4": 1.3, "5": 1.3, "6": 1.25}, "thermal_diffusivity_at_300_k_mm2_per_s": 0.523, "by_temperature_w_per_m_k": {"100 K": 0.479, "150 K": 0.76, "200 K": 0.978, "250 K": 1.14, "300 K": 1.26, "400 K": 1.41, "500 K": 1.5, "600 K": 1.56}}, "minimum_thermal_conductivity": {"method": "Cahill and Pohl's formula, for comparison, with the speeds of sound from Voigt's averages of VASP's r²SCAN+rVV10 elastic constants. For those a learned potential proposed how the ions follow a strain.", "known_error": "For about 75 oxides and nitrides, the value at 300 K was a median 1.0 times the measured one, and 0.7 to 1.6 for eight in ten. Such cells' Young's moduli average about a fifth under the measured ones, so the speeds are probably a tenth low.", "longitudinal_and_transverse_speeds_km_per_s": [7.12, 3.87], "at_300_k_w_per_m_k": 1.3, "at_high_temperature_w_per_m_k": 1.6}, "thermodynamics": {"method": "Our harmonic sums over the same r²SCAN+rVV10 modes of our DFT code, at constant volume.", "known_error": "They weren't checked against measurements. They leave out anharmonicity, expansion, the glass transition and the configurational entropy.", "heat_capacity_j_per_g_k": {"100 K": 0.204, "150 K": 0.346, "200 K": 0.471, "250 K": 0.574, "300 K": 0.654, "400 K": 0.765, "500 K": 0.832, "600 K": 0.874}, "vibrational_entropy_at_300_k_j_per_k_and_mole_of_atoms": 14.4, "zero_point_energy_mev_per_atom": 86.9}, "vibrations": {"method": "Our sums over the same harmonic r²SCAN+rVV10 modes and Allen–Feldman diffusivities of our DFT code, with the cells pooled. A participation ratio is 1 where all atoms share a mode's energy equally.", "known_error": "They weren't checked against measurements. In four cells of various glasses, VASP's wavenumbers agreed within about 5 cm⁻¹ (root mean square). So small a cell describes the lowest band poorly, and overstates a localised mode's participation ratio.", "columns": ["per cent of the modes", "their mean diffusivity in mm²/s", "per cent of the conductivity at 300 K", "their mean participation ratio at Γ", "per cent of the infrared intensity at Γ, by the Born charges of every cell"], "by_wavenumber_per_cm": {"0 to 100": [4.2, 0.789, 9.5, 0.1, 1.1], "100 to 200": [11.3, 0.623, 19.4, 0.4, 3.1], "200 to 300": [14.5, 0.614, 22.8, 0.49, 5.3], "300 to 400": [14.5, 0.573, 19.2, 0.49, 10.0], "400 to 500": [12.1, 0.487, 11.8, 0.46, 11.7], "500 to 600": [11.5, 0.402, 7.7, 0.41, 15.6], "600 to 700": [11.0, 0.323, 4.9, 0.36, 20.3], "700 to 800": [9.5, 0.251, 2.6, 0.27, 18.2], "800 to 900": [8.1, 0.25, 1.7, 0.22, 11.1], "900 to 1000": [3.2, 0.223, 0.5, 0.11, 3.1], "1000 to 1100": [0.2, 0.039, 0.0, 0.02, 0.4]}}, "dielectric_response": {"method": "Perturbation theory in r²SCAN+rVV10 by our DFT code, on a shifted 2×2×2 mesh, with the ions' part from the harmonic modes at Γ. One soft mode can dominate that part in a cell, so these are medians over every cell.", "known_error": "These weren't themselves checked against measurements. In 356 oxide cells both constants were a median 2% above those of a method in VASP, whose static constant erred by about 25% against measured oxides. That one was 1.6 to 1.8 times too high for five of nine films with much La or Zr, and only 0.4 to 0.6 of the four highest measured constants, those of Nb₂O₅, SrTa₂O₆, LaLuO₃ and a bismuth borate.", "electronic_dielectric_constant": 3.0, "static_dielectric_constant": 10.9, "mean_born_charges_e": {"Al": 2.76, "La": 3.98, "O": -1.92}}, "run_times": ["r²SCAN+rVV10 relaxation, perturbation theory with a field and Allen–Feldman sums in our DFT code, 6 runs (100 atoms): 321 to 411 s each on 16 vCPUs (AMD EPYC)."]}